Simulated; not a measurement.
{"formula": "BaPdSnSi2", "space_group": "I4mm", "property": "band gap", "method": {"name": "HSE06, without phonons or spin–orbit coupling", "program": "dft", "known_error": "In our tests HSE06 closed several narrow gaps, of up to 0.3 eV, and an optical one of 0.75 eV. A zero can also be false where the real crystal has a lower symmetry."}, "values": {"band_gap_eV": 0.0, "band_gap_with_spin_orbit_eV": null}, "structure": {"cell": {"a": 4.613, "c": 10.588}, "sites": [["Ba", "2a", 0, 0, 0], ["Pd", "2a", 0, 0, 0.3427], ["Sn", "2a", 0, 0, 0.6084], ["Si", "4b", 0, 0.5, 0.2558]], "relaxed_in": "r²SCAN", "starting_structure": "a calculated one from the Open Quantum Materials Database"}, "ground_state": {"method": "r²SCAN", "program": "dft", "energy_above_hull_meV_per_atom": 94, "band_gap_eV": 0.0, "band_gap_with_spin_orbit_eV": 0.0, "magnetic_order": "none"}, "notes_on_the_results": {"notes": ["HSE06 with spin–orbit coupling wasn't run, since so plain a metal would have no gap with it either."]}, "run_times": {"this_property": ["HSE06 single point with band energies (5 atoms, 147 k-points, bands at 8 k-points): 16 s on 16 vCPUs (AMD EPYC)."]}}